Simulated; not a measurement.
{"formula": "Rb2CrU2Se6", "space_group": "C2/m", "property": "Bader charges", "method": {"name": "r²SCAN+rVV10, with Bader's analysis of the density", "program": "our DFT code", "known_error": "In our tests on over 100 crystals, our DFT code's and VASP's mean charges of an element differed by 0.01 e in the median, and by about 0.3 e at most, in perchlorates, where our DFT code's match a calculation with all the electrons."}, "notes": ["A Bader charge is not an oxidation state: in a salt it's usually smaller, and in an alloy it also counts how the atoms share the space.", "Our own script averages the atoms' charges, and gives any maximum of the density on a bond between two like atoms of a non-metal or metalloid to those atoms.", "The values leave out spin–orbit coupling.", "The remaining notes are on the crystal's structure and ground state.", "A partly filled 5f shell has several states in r²SCAN, and a calculation can end in one that is up to 0.1 eV per atom above the lowest, with another gap and another ranking of the magnetic orders.", "The ground state's moments on uranium are the spins alone, without the orbital moments that spin–orbit coupling brings. The real moments on uranium, and their order, may be quite different, or they may vanish.", "r²SCAN puts the filled 5f levels of uranium too high and the empty ones too low, so the real gap may be much wider than r²SCAN's.", "The ground state's two gaps alone don't show whether spin–orbit coupling has inverted the bands.", "r²SCAN+rVV10 can choose the wrong magnetic order, or give one to a crystal that really has none."], "values": {"mean_charges_e": {"Rb": 0.81, "Cr": 1.27, "U": 1.92, "Se": -1.12}, "mean_basin_volumes_Å3": {"Rb": 29.2, "Cr": 11.7, "U": 21.5, "Se": 36.2}}, "structure": {"cell": {"a": 7.124, "b": 12.028, "c": 8.406, "beta": 107}, "sites": [["Rb", "4g", 0, 0.1727, 0], ["Cr", "2c", 0, 0, 0.5], ["U", "4h", 0, 0.3326, 0.5], ["Se", "4i", 0.2418, 0, 0.3133], ["Se", "8j", 0.2208, 0.1538, 0.6904]], "relaxed_in": "r²SCAN+rVV10", "starting_structure": "a calculated one from the Alexandria database"}, "ground_state": {"method": "r²SCAN+rVV10", "program": "our DFT code", "energy_above_hull_meV_per_atom": 48, "magnetic_order": "ferromagnetic"}, "notes_on_the_results": {"notes": ["The basins leave out 4% of the cell, where the density is under 0.001 electrons per bohr³."]}, "run_times": {"this_property": ["Our DFT code, r²SCAN+rVV10 single point with Bader charges (11 atoms, 320 k-points, spin-polarised): 5.3 min on 16 vCPUs (Intel Xeon)."]}}